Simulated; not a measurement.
{"formula": "SrSc2S4", "space_group": "Pnma", "property": "surface energy and band edges", "of": {"face": "(1 0 1)", "terminations": ["S, with ScS at 1.77 Å beneath it as cut", "S, with ScS at 0.53 Å, S at 0.84 Å and S at 1.32 Å beneath it as cut"]}, "method": {"name": "r²SCAN on a slab, with HSE06 for the band edges that are marked so", "program": "dft", "known_error": "In our tests on ten faces, ionisation energies were on average 0.4 eV off in HSE06 and 0.8 in r²SCAN, and up to 1.1 and 1.7 too low (MgO), and seven faces' affinities 0.3 and 0.4 eV off on average, and up to 0.9 and 1.2; the surface energy is untested."}, "notes": ["The band edges are the crystal's own, and leave out the face's states in the gap, which either side may hold.", "The cut isn't flat, but goes round some atoms.", "The cut breaks 11.7 Sr–S (3.02 to 3.19 Å) and 5.9 Sc–S (2.60 to 2.65 Å) bonds per nm², for the two new faces together.", "The slab's two sides differ, so its energy and stress are their means, and any pair of numbers is in the order of the terminations.", "The slab is bare and stoichiometric. A learned potential (PET-OMat) chose its cut and starting positions, from which r²SCAN relaxed it, with its middle held. A reconstruction may have been missed.", "The remaining notes are on the crystal's structure and ground state.", "The gap in r²SCAN is typically 20 to 30% too narrow, by our tests."], "caution": "Some of these results are doubtful; see the notes after them.", "values": {"mean_surface_energy_J_per_m2": 0.78, "ionisation_energy_eV": [6.06, 6.45], "electron_affinity_eV": [4.34, 4.73], "ionisation_energy_hse06_eV": [6.42, 6.82], "electron_affinity_hse06_eV": [4.09, 4.49], "filled_surface_states_above_valence_top_eV": 0.17, "mean_tensile_surface_stress_averaged_over_directions_N_per_m": 0.5, "outer_atoms_move_out_from_slab_middle_A": [{"S": -0.52}, {"S": -0.24}]}, "structure": {"cell": {"a": 11.692, "b": 3.793, "c": 13.707}, "sites": [["Sr", "4c", 0.2392, 0.25, 0.1661], ["Sc", "4c", 0.0598, 0.25, 0.3903], ["Sc", "4c", 0.0811, 0.25, 0.9014], ["S", "4c", 0.0863, 0.25, 0.5747], ["S", "4c", 0.2964, 0.25, 0.8398], ["S", "4c", 0.3777, 0.25, 0.5269], ["S", "4c", 0.4721, 0.25, 0.2844]], "relaxed_in": "r²SCAN", "starting_structure": "a measured one from the Crystallography Open Database", "slab": {"atoms": 84, "thickness_A": 26.7, "surface_cell": {"a": 3.79, "b": 18.02, "gamma": 90.0}}}, "ground_state": {"method": "r²SCAN", "program": "dft", "energy_above_hull_meV_per_atom": 0, "magnetic_order": "none"}, "notes_on_the_results": {"notes": ["Relaxing moves S atoms by up to 1.4 Å, so the values are of a face that has rearranged, and may no longer end as it was cut."]}, "run_times": {"this_property": ["The learned potential PET-OMat, first guess at the structure, which DFT may not use (28 atoms): 8 s on 4 vCPUs (Intel Xeon).", "The learned potential PET-OMat, screening and relaxations of candidate slabs, 3 runs (at most 128 atoms): from 45 s (1 face) to 9.6 min (13 faces) on 16 vCPUs, summing to 13 min.", "r²SCAN relaxation in a fixed cell (28 atoms, 10 k-points, cell with vacuum, 5 steps): 2.5 min on 4 vCPUs (Intel Xeon Platinum 8259CL).", "r²SCAN relaxation in a fixed cell, 5 runs (cell with vacuum): from 28 s (28 atoms, 10 k-points, 5 steps) to 1.8 min (84 atoms, 5 k-points, 6 steps) on 16 vCPUs (AMD EPYC), summing to 5.2 min.", "r²SCAN single point, 7 runs (28 atoms): from 18 s (36 k-points) to 64 s (12 k-points, cell with vacuum) on 4 vCPUs, summing to 4.3 min.", "r²SCAN single point, 6 runs (cell with vacuum): from 22 s (56 atoms, 4 k-points) to 1.8 min (84 atoms, 12 k-points) on 16 vCPUs (AMD EPYC), summing to 6.2 min.", "r²SCAN single point with band energies, 3 runs (12 k-points, cell with vacuum): from 81 s (56 atoms, bands at 21 k-points) to 2.5 min (84 atoms, bands at 15 k-points) on 16 vCPUs (AMD EPYC), summing to 5.2 min.", "r²SCAN single point with band energies, 2 runs (28 atoms, bands at 1 k-point): 26 s (12 k-points) and 32 s (24 k-points) on 4 vCPUs (AMD EPYC).", "HSE06 single point with band energies (28 atoms, 24 k-points, bands at 2 k-points): 33 s on 32 vCPUs (AMD EPYC).", "HSE06 single point, 3 runs (cell with vacuum): from 3.7 min (28 atoms, 4 k-points) to 22 min (56 atoms, 4 k-points) on 16 vCPUs (AMD EPYC), summing to 33 min.", "Together these used 18 vCPU-hours.", "These runs were for 3 cuts of its faces together."]}}